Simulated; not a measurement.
{"formula": "MnIrSe4", "space_group": "P2/m", "property": "relaxed structure and formation energy", "method": {"name": "r²SCAN+rVV10", "program": "dft", "known_error": "On layered crystals in our tests, it missed measured formation enthalpies by 0.08 eV per atom and volumes by 1.9% on average. Its competing phases and elements may have used any of our builds. Put on one zero, their energies agreed within 0.13 meV per atom in nine of ten, but about one magnetic run in fifty ended in another state."}, "notes": ["A learned potential took the relaxation's first steps, and DFT finished it. No distortion of lower symmetry was looked for, except any that an order of spins or orbitals brings, so the crystal may be unstable against one.", "The values with spin–orbit coupling rest on a further run, with no atom moved and the spins started along c. All the others leave it out.", "The hull is built from a list of measured and predicted phases of these elements, in the same method. Most of those were relaxed by a learned potential and then loosely by DFT, which in a few left the potential's cell as it was.", "In our tests the cohesive energies of 22 transition metals missed by 0.4 eV per atom on average, and a compound carries its elements' errors in proportion.", "The states at the Fermi level are averaged over about 0.1 eV.", "A label such as Se1 counts that element's sites, in the structure's order.", "The formation energy is relative to antiferromagnetic δ-Mn (lower in r²SCAN+rVV10 than its usual form), fcc Ir and trigonal Se.", "Our list of phases has no other structure of this formula, so none was compared.", "Without a U, r²SCAN+rVV10 can turn an insulating sulfide or selenide with moments into a metal, as r²SCAN did GaV₄S₈ in our tests, though most such metals had no gap in HSE06 either.", "r²SCAN+rVV10 can give a metal moments that are too large, or that the real one lacks, and can choose the wrong order."], "values": {"formation_energy_eV_per_atom": -0.495, "energy_above_hull_meV_per_atom": 55, "cohesive_energy_eV_per_atom": 4.14, "band_gap_eV": 0.0, "states_at_fermi_level_per_eV_per_atom": 0.39, "unenhanced_sommerfeld_coefficient_mJ_per_K2_per_mol_of_atoms": 0.92, "density_g_per_cm3": 7.73, "volume_Å3_per_atom": 20.17, "magnetic_order": "antiferromagnetic", "kind_of_order_is_decided_in_this_method": true, "net_moment_μB_per_formula_unit": 0.0, "formation_energy_with_spin_orbit_eV_per_atom": -0.499, "band_gap_with_spin_orbit_eV": 0.0, "states_at_fermi_level_with_spin_orbit_per_eV_per_atom": 0.37, "dimensions_of_bonding": 2, "is_polar": false, "nearest_neighbours_Å": {"Ir–Se": 2.48, "Mn–Se": 2.48}, "neighbours": {"Mn": "6 Se (4 at 2.48 and 2 at 2.52 Å) [MnSe₆ octahedron, angles 85 to 95°]", "Ir": "6 Se (2 at 2.48 and 4 at 2.49 Å) [IrSe₆ octahedron, angles 85 to 95°]", "Se1": "2 Ir at 2.49 Å and 1 Mn at 2.52 Å", "Se2": "1 Ir at 2.48 Å and 2 Mn at 2.48 Å"}, "shortest_distances_of_other_pairs_Å": {"Mn–Ir": 3.61, "Mn–Mn": 3.67, "Ir–Ir": 3.67}, "lowest_mixture_of_other_formulas": [{"formula": "IrSe2", "space_group": "Pnma", "share_of_atoms": 0.5, "formation_energy_eV_per_atom": -0.414, "structure_is_from": "the Materials Project"}, {"formula": "MnSe2", "space_group": "P-3m1", "share_of_atoms": 0.5, "formation_energy_eV_per_atom": -0.685, "structure_is_by_analogy": true}], "energy_above_that_mixture_meV_per_atom": 55}, "structure": {"cell": {"a": 5.295, "b": 3.674, "c": 6.221, "beta": 89.67}, "sites": [["Mn", "1a", 0, 0, 0], ["Ir", "1f", 0, 0.5, 0.5], ["Se", "2m", 0.2556, 0, 0.6574], ["Se", "2n", 0.2515, 0.5, 0.1617]], "relaxed_in": "r²SCAN+rVV10", "before_relaxation": {"source": "a calculated one from the Alexandria database", "space_group": "P2/m", "cell": {"a": 5.483, "b": 3.71, "c": 6.19, "beta": 90.39}, "sites": [["Mn", "1a", 0, 0, 0], ["Ir", "1f", 0, 0.5, 0.5], ["Se", "2m", 0.249, 0, 0.6619], ["Se", "2n", 0.2468, 0.5, 0.1599]]}}, "notes_on_the_results": {"notes": ["Through its 6 Se, Mn shares edges with 2 Mn and 4 Ir. Through its 6 Se, Ir shares edges with 4 Mn and 2 Ir.", "The strongest bonds, judged by their lengths, form layers, and the shortest contact between those is Se–Se at 3.24 Å.", "The MnSe₂ in the mixture lies 50 meV per atom below a measured form, which is in space group Pa-3 (COD 1010097)."]}, "run_times": {"relaxation_and_ground_state": ["The learned potential PET-OMat, first guess at the structure, which DFT may not use (6 atoms): 9 s on 4 vCPUs (AMD EPYC).", "r²SCAN+rVV10 single point (6 atoms, 72 k-points, spin-polarised): 12 s on 4 vCPUs (AMD EPYC).", "r²SCAN+rVV10 single point, 12 runs (spin-polarised, light settings): from 7 s (6 atoms, 360 k-points) to 25 s (24 atoms, 96 k-points) on 16 vCPUs, summing to 2.6 min.", "r²SCAN+rVV10 relaxation, 4 runs (spin-polarised): from 25 s (6 atoms, 300 k-points, 8 steps) to 55 s (12 atoms, 360 k-points, 5 steps) on 16 vCPUs (AMD EPYC), summing to 2.3 min.", "r²SCAN+rVV10 single point with band energies (12 atoms, 360 k-points, bands at 263 k-points, spin-polarised): 43 s on 16 vCPUs (AMD EPYC).", "r²SCAN+rVV10 single point with density of states (12 atoms, 80 k-points, 640-point k-mesh for the density of states, spin-polarised): 27 s on 16 vCPUs (AMD EPYC).", "r²SCAN+rVV10+SOC single point with density of states (12 atoms, 80 k-points, 640-point k-mesh for the density of states): 86 s on 16 vCPUs (AMD EPYC).", "Together these used 2.0 vCPU-hours."]}}